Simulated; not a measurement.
{"formula": "Li2RhH4", "space_group": "I4/mmm", "property": "relaxed structure and formation energy", "method": {"name": "r²SCAN", "program": "dft", "known_error": "On compounds other than oxides and halides in our tests, it missed measured formation enthalpies by 0.06 eV per atom and volumes by 1.6% on average. Its competing phases and elements may have used any of our builds. Put on one zero, their energies agreed within 0.13 meV per atom in nine of ten, but about one magnetic run in fifty ended in another state."}, "notes": ["A learned potential took the relaxation's first steps, and DFT finished it. No distortion of lower symmetry was looked for, except any that an order of spins or orbitals brings, so the crystal may be unstable against one.", "The hull is built from a list of measured and predicted phases of these elements, in the same method. Most of those were relaxed by a learned potential and then loosely by DFT, which in a few left the potential's cell as it was.", "In our tests the cohesive energies of 22 transition metals missed by 0.4 eV per atom on average, and a compound carries its elements' errors in proportion.", "The states at the Fermi level are averaged over about 0.1 eV.", "The formation energy leaves out zero-point energy, which matters with so much hydrogen.", "A label such as H1 counts that element's sites, in the structure's order.", "The formation energy is relative to bcc Li, fcc Rh and H₂ molecules.", "Our list of phases has no other structure of this formula, so none was compared."], "structure": {"cell": {"a": 3.437, "c": 9.903}, "sites": [["Li", "4e", 0, 0, 0.3606], ["Rh", "2a", 0, 0, 0], ["H", "4c", 0, 0.5, 0], ["H", "4e", 0, 0, 0.1681]], "relaxed_in": "r²SCAN", "before_relaxation": {"source": "a calculated one from the Alexandria database", "space_group": "I4/mmm", "cell": {"a": 3.457, "c": 9.862}, "sites": [["Li", "4e", 0, 0, 0.3601], ["Rh", "2a", 0, 0, 0], ["H", "4c", 0, 0.5, 0], ["H", "4e", 0, 0, 0.17]]}}, "values": {"formation_energy_eV_per_atom": -0.454, "energy_above_hull_meV_per_atom": 0, "cohesive_energy_eV_per_atom": 3.02, "band_gap_eV": 0.0, "states_at_fermi_level_per_eV_per_atom": 0.06, "unenhanced_sommerfeld_coefficient_mJ_per_K2_per_mol_of_atoms": 0.14, "density_g_per_cm3": 3.43, "volume_Å3_per_atom": 8.36, "magnetic_order": "none", "dimensions_of_bonding": 3, "is_polar": false, "nearest_neighbours_Å": {"Rh–H": 1.66, "Li–H": 1.91}, "neighbours": {"Li": "9 H (1 at 1.91, 4 at 2.20 and 4 at 2.45 Å)", "Rh": "6 H (2 at 1.66 and 4 at 1.72 Å) [RhH₆ octahedron]", "H1": "2 Rh at 1.72 Å (180° apart) and 4 Li at 2.20 Å", "H2": "1 Rh at 1.66 Å and 5 Li (1 at 1.91 and 4 at 2.45 Å)"}, "shortest_distances_of_other_pairs_Å": {"Li–Li": 2.76, "Li–Rh": 2.8, "Rh–Rh": 3.44}, "lowest_mixture_of_other_formulas": [{"formula": "Li3RhH6", "space_group": "Pnma", "share_of_atoms": 0.952, "formation_energy_eV_per_atom": -0.474, "structure_is_from": "the Materials Project"}, {"formula": "Rh", "share_of_atoms": 0.048}], "energy_above_that_mixture_meV_per_atom": -2}, "notes_on_the_results": {"notes": ["Through its 9 H, Li shares faces with 5 Li and 4 Rh, edges with 4 Li, and corners with 8 Li and 1 Rh. Through its 6 H, Rh shares faces with 8 Li, and corners with 2 Li and 4 Rh (Rh–H–Rh 180°).", "The relaxed crystal is itself among the listed phases, one from Alexandria.", "No moments survive from a start with parallel spins."]}, "run_times": {"relaxation_and_ground_state": ["The learned potential PET-MAD, first guess at the structure, which DFT may not use (7 atoms): 8 s on 4 vCPUs (AMD EPYC).", "r²SCAN single point, 4 runs (7 atoms): from 3 s (147 k-points, spin-polarised) to 6 s (1,600 k-points) on 4 vCPUs, summing to 15 s.", "r²SCAN relaxation (7 atoms, 800 k-points, 6 steps): 5 s on 4 vCPUs (AMD EPYC).", "r²SCAN single point with band energies (7 atoms, 800 k-points, bands at 348 k-points): 6 s on 4 vCPUs (AMD EPYC).", "Together these used 2.3 vCPU-minutes."]}}